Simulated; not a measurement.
{"formula": "Pb2MnSbO8", "space_group": "C2/m", "property": "Bader charges", "method": {"name": "r²SCAN, with Bader's analysis of the density", "program": "our DFT code", "known_error": "In our tests on over 100 crystals, our DFT code's and VASP's mean charges of an element differed by 0.01 e in the median, and by about 0.3 e at most, in perchlorates, where our DFT code's match a calculation with all the electrons."}, "notes": ["Sites are numbered by element in the order of the structure's list, and are given only where an element's atoms differ by 0.05 e or more.", "A Bader charge is not an oxidation state: in a salt it's usually smaller, and in an alloy it also counts how the atoms share the space.", "Our own script averages the atoms' charges, and gives any maximum of the density on a bond between two like atoms of a non-metal or metalloid to those atoms.", "Electrons between the atoms, as in an electride, count as an atom's unless the density has a maximum there.", "The values leave out spin–orbit coupling.", "The remaining notes are on the crystal's structure and ground state.", "Without a U, r²SCAN can turn an insulating oxide or halide with moments into a metal.", "r²SCAN can give a metal moments that are too large, or that the real one lacks, and can choose the wrong order."], "caution": "The crystal's structure or ground state is in some doubt; see the notes after the results.", "structure": {"cell": {"a": 6.841, "b": 6.711, "c": 6.539, "beta": 92.5}, "sites": [["Pb", "4i", 0.4937, 0, 0.245], ["Mn", "2a", 0, 0, 0], ["Sb", "2c", 0, 0, 0.5], ["O", "4g", 0, 0.287, 0], ["O", "4h", 0, 0.2947, 0.5], ["O", "4i", 0.1727, 0, 0.2523], ["O", "4i", 0.1909, 0, 0.7342]], "relaxed_in": "r²SCAN", "starting_structure": "a calculated one from the Alexandria database"}, "values": {"mean_charges_e": {"Pb": 2.21, "Mn": 1.88, "Sb": 3.06, "O": -1.17}, "charges_of_unlike_sites_e": {"O1": -1.1, "O2": -1.19, "O3": -1.18, "O4": -1.21}, "mean_basin_volumes_Å3": {"Pb": 13.5, "Mn": 8.4, "Sb": 9.3, "O": 13.2}}, "ground_state": {"method": "r²SCAN", "program": "our DFT code", "energy_above_hull_meV_per_atom": 112, "magnetic_order": "antiferromagnetic", "kind_of_order_is_decided_in_this_method": false}, "notes_on_the_results": {"notes": ["The remaining notes are on the crystal's structure and ground state.", "The magnetic order is undecided, since the lowest states are too close to rank with confidence.", "The ground state's Fermi level lies about 0.7 eV above a gap of about 0.6 eV, with 2 electrons between them for every 24 atoms."]}, "run_times": {"this_property": ["Our DFT code, r²SCAN single point with Bader charges (24 atoms, 320 k-points, spin-polarised): 1.9 min on 16 vCPUs (Intel Xeon)."]}}